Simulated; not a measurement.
{"material": "amorphous TiO₂", "defect": "interstitial Au", "method": "These results are calculated by density functional theory, in the hybrid HSE06 unless a key names another functional. The film is modelled by 6 periodic cells, with no surface, which were chosen from 8 for a low energy and a wide gap. First the learned potential PET-MAD-S 1.6 quenched them from the melt at about 50 K/ps, with springs to keep hot anions from pairing. r²SCAN then aged each by keeping whichever of over 100 local disturbances lowered it, and r²SCAN+rVV10 relaxed it to zero stress. Plain r²SCAN then relaxed its atoms once more. Each site is a random hollow of a cell. The film only relaxes about the defect, and isn't melted or annealed with it, so an impurity that was there during growth may be bonded otherwise. The search can move the defect by a bond or more, and to another place at each charge. Our plane-wave PAW DFT code relaxed each charge at fixed volume and spin, first in r²SCAN (500 eV) from distorted starts and from the neighbouring charges' structures, and then in HSE06 (450 eV) from the best of those, at Γ. Spin–orbit coupling and zero-point motion are left out. Charged cells have Kumagai and Oba's correction, and vertical levels that of Gake et al., both in our own code, with the film's dielectric constants from perturbation theory in r²SCAN, at Γ in one to three of its cells.", "known_error": "In our tests, mostly on vacancies, H and main-group guests in oxides and nitrides, a site's thermodynamic level in HSE06 moved by 0.05 eV in VASP at the same structures (root mean square), by 0.2 in a cell four times as large, and by 0.2 with 60% more starts, which moved a mean of six sites by 0.1. Most hardly moved, and a few by 1 eV or more. Those starts moved HSE06's vertical levels by 0.4 eV, and formation energies in both HSE06 and r²SCAN by 0.2, apart from two sites in Si₃N₄. Where we compared them, HSE06's gaps of such cells lay from about 1.5 eV under measured ones (SiO₂ and AlN) to about 1 over (Nb₂O₅), so whether a level near an edge is in a real film's gap isn't settled.", "check_against_measurements": "In HSE06, eleven vertical levels in amorphous oxides were 0.9 eV from measured absorption, photoemission and detrapping energies (root mean square), which misses our bar of 0.6, though an absorption also has the attraction that these leave out. The error in a change was 1.2 eV, against 2.1 for predicting none. HSE06's thermodynamic levels in two silicate glasses failed against redox potentials in melts: under 80% of pairs were in order, and changes were worse than predicting none. A melt compensates each charge and these cells don't, and the errors follow the defect's charge, by about 1 eV for each unit.", "definitions": "A level is the Fermi level at which two relaxed charges are equal in energy, whatever barrier lies between them. A vertical level keeps the atoms of its first charge, and has no attraction between electron and hole. Each method's edges are its own highest filled and lowest empty levels of the same cell with nothing added. They can be tail states, and they and the film's own traps can lie on the miscoordinated atoms that a fast quench leaves. U is the level at which a charge gains an electron less that at which it loses one. It is given only at sites where every carrier is on or beside the defect, and the spin on the Au changes in both steps with no bond between anions made or broken, so its mean needn't be the difference of the mean levels. A carrier counts as spread if under about half of it lies in a sphere of 15 atoms' volume. So small a cell can't hold a shallow, hydrogen-like state. A state with no unpaired electron is spin-restricted. Each method has its own state of each charge, which is the lowest that it found, except that one with a spread carrier has to be 0.7 eV lower to count, and one with a carrier trapped elsewhere 0.5 eV. Charges that weren't tried can be lower, as the film itself can trap further carriers. A bond is any contact within 0.45 Å of the covalent radii's sum that no third atom bridges at over 80°. Formation energies have the Fermi level at the method's own valence edge, and exchange atoms with fcc Au. They leave out what the glass itself gained, where undoing the defect shows a gain. If the Au held all the change, its formal valence would be the charge. An atom's spin or share is that in its Voronoi cell.", "charges_tried": ["+3", "+2", "+1", "0", "−1"], "site": "2 of 6", "place_angstrom": [3.85, 0.94, 2.78], "the_host_cells_atoms_by_number_of_bonds_in_r2scan": {"O": {"2": 16, "3": 46, "4": 10}, "Ti": {"5": 8, "6": 26, "7": 2}}, "structure_before_relaxing_made_from_the_r2scan_host": {"lattice_angstrom": [[10.793, -0.065, -0.27], [-0.067, 10.968, -0.284], [-0.276, -0.288, 10.715]], "positions_angstrom": {"O1": [7.68, 6.9, 1.8], "O2": [7.91, 8.21, 5.47], "O3": [10.62, 1.47, -0.19], "O4": [2.48, 8.18, 9.56], "O5": [7.06, 0.1, 5.81], "O6": [9.34, 9.24, 10.44], "O7": [0.48, 2.34, 2.52], "O8": [8.64, 2.74, 4.87], "O9": [9.69, 10.28, 5.7], "O10": [10.11, 0.92, 4.14], "O11": [2.57, 9.88, 7.36], "O12": [8.84, 8.46, 7.78], "O13": [8.07, 4.98, 10.7], "O14": [4.33, 8.24, 6.93], "O15": [4.32, 9.82, 9.29], "O16": [4.97, 2.05, 4.67], "O17": [9.86, 8.01, 3.84], "O18": [8.25, 10.81, 8.24], "O19": [2.88, 0.3, 4.16], "O20": [3.62, 3.24, 7.32], "O21": [2.43, 6.11, 8.13], "O22": [8.29, 9.58, 2.93], "O23": [10.29, 6.23, 5.7], "O24": [3.7, 8.66, 4.06], "O25": [3.19, 6.56, 1.28], "O26": [7.42, 1.4, 3.32], "O27": [0.3, 3.58, 5.52], "O28": [8.16, 3.48, 1.76], "O29": [2.38, 2.29, 10.95], "O30": [8.43, 4.74, 6.47], "O31": [6.6, 2.62, 6.76], "O32": [1.12, 6.57, 0.01], "O33": [5.7, 4.17, 8.3], "O34": [7.05, 7.51, 9.61], "O35": [1.03, 5.68, 3.93], "O36": [1.36, 1.11, 6.26], "O37": [6.39, 9.19, 7.71], "O38": [5.96, 7.65, 3.84], "O39": [5.81, 10.2, 2.46], "O40": [5.01, 2.38, 9.98], "O41": [9.69, 2.17, 7.36], "O42": [9.18, 0.67, 1.75], "O43": [7.97, 2.4, 9.58], "O44": [7.0, 10.34, -0.1], "O45": [4.77, 6.48, 9.31], "O46": [5.75, 0.61, 8.55], "O47": [2.72, 3.16, 4.46], "O48": [0.59, 8.34, 7.14], "O49": [8.39, 5.83, 3.86], "O50": [1.73, 4.38, 1.92], "O51": [5.93, 4.85, 0.42], "O52": [4.22, 0.58, 0.74], "O53": [0.42, 10.17, 2.49], "O54": [2.4, 7.18, 5.72], "O55": [1.58, -0.3, 0.36], "O56": [0.13, 0.1, 8.54], "O57": [4.55, 3.57, 2.22], "O58": [5.46, 7.79, 1.02], "O59": [10.3, 5.99, 1.4], "O60": [1.02, 9.45, 4.84], "O61": [9.71, 6.04, 8.53], "O62": [3.93, 5.65, 4.1], "O63": [3.25, 9.34, 1.69], "O64": [4.84, 5.87, 6.65], "O65": [3.21, 4.57, 9.9], "O66": [4.19, 0.79, 6.79], "O67": [9.92, 4.03, 3.16], "O68": [1.45, 7.81, 3.03], "O69": [10.62, 3.69, 10.07], "O70": [6.11, 4.32, 4.86], "O71": [7.11, 6.44, 7.26], "O72": [6.73, 1.64, 0.95], "Ti73": [6.8, 1.71, 5.08], "Ti74": [9.37, 1.26, 8.88], "Ti75": [3.12, 1.49, 5.43], "Ti76": [2.88, 6.72, -0.52], "Ti77": [1.0, 2.9, 0.78], "Ti78": [0.69, 7.38, 4.84], "Ti79": [9.46, 4.66, 4.98], "Ti80": [4.55, 10.14, 7.52], "Ti81": [5.34, 11.38, 10.14], "Ti82": [0.75, 10.3, 6.89], "Ti83": [3.88, 4.9, 8.06], "Ti84": [4.17, 7.09, 5.09], "Ti85": [10.0, 9.93, 3.7], "Ti86": [7.85, 7.73, 3.62], "Ti87": [5.73, 7.37, 8.01], "Ti88": [4.15, 3.65, 0.41], "Ti89": [9.19, 2.19, 3.0], "Ti90": [4.51, 3.84, 3.96], "Ti91": [1.5, 6.31, 1.97], "Ti92": [8.02, 9.75, 6.44], "Ti93": [6.54, 4.63, 6.6], "Ti94": [3.15, 10.07, -0.01], "Ti95": [9.02, 6.75, 7.08], "Ti96": [10.62, 10.78, 0.53], "Ti97": [1.13, 3.84, 3.64], "Ti98": [7.22, 3.37, 0.14], "Ti99": [9.9, 5.3, 10.18], "Ti100": [4.94, 8.68, 2.54], "Ti101": [7.38, 0.04, 2.01], "Ti102": [5.18, 2.3, 7.91], "Ti103": [2.29, 7.95, 7.55], "Ti104": [6.54, 6.63, 0.21], "Ti105": [10.45, 1.89, 5.76], "Ti106": [2.18, 9.62, 3.31], "Ti107": [7.88, 9.18, 9.34], "Ti108": [8.73, 5.3, 2.02], "Au109": [3.85, 0.94, 2.78]}}, "gap_in_hse06_ev": 4.27, "gap_in_r2scan_ev": 3.01, "levels": [{"charges": "+3/+2", "above_valence_edge_in_hse06_ev": 2.14, "below_conduction_edge_in_hse06_ev": 2.13, "above_valence_edge_in_r2scan_ev": 1.47}, {"charges": "+2/+1", "above_valence_edge_in_hse06_ev": 2.19, "below_conduction_edge_in_hse06_ev": 2.08, "above_valence_edge_in_r2scan_ev": 1.39}, {"charges": "+1/0", "above_valence_edge_in_hse06_ev": 3.55, "below_conduction_edge_in_hse06_ev": 0.72, "above_valence_edge_in_r2scan_ev": 2.86, "notes_on_hse06": ["Here a carrier lies mainly on the film's atoms beyond the defect's first neighbours at charge 0, in a trap that the film has anyway or that the defect made."]}, {"charges": "0/−1", "above_valence_edge_in_hse06_ev": 3.72, "below_conduction_edge_in_hse06_ev": 0.55, "above_valence_edge_in_r2scan_ev": 2.98, "notes_on_hse06": ["Here a carrier lies mainly on the film's atoms beyond the defect's first neighbours at charge 0 and −1, in a trap that the film has anyway or that the defect made."]}], "vertical_levels": [{"from_charge": "+3", "to_charge": "+2", "above_valence_edge_in_hse06_ev": 3.41, "below_conduction_edge_in_hse06_ev": 0.86}, {"from_charge": "+2", "to_charge": "+3", "above_valence_edge_in_hse06_ev": 0.81, "below_conduction_edge_in_hse06_ev": 3.46}, {"from_charge": "+2", "to_charge": "+1", "above_valence_edge_in_hse06_ev": 3.29, "below_conduction_edge_in_hse06_ev": 0.99}, {"from_charge": "+1", "to_charge": "+2", "above_valence_edge_in_hse06_ev": 0.6, "below_conduction_edge_in_hse06_ev": 3.67}], "u_by_charge_in_hse06_ev": {"+2": 0.06}, "states_in_hse06": [{"charge": "+3", "unpaired_electrons": 0, "carriers": "on or beside the defect", "lowest_of_the_charges_tried_at_fermi_levels": "below 2.14 eV", "formation_energy_in_r2scan_ev": -3.33, "correction_included_in_hse06_ev": 1.47, "bonds_of_the_added_Au": "O at 1.96, O at 1.98, O at 2.02, O at 2.04 Å", "unpaired_electrons_tried_in_either_method": [0, 2], "starts": {"HSE06": 1, "r²SCAN": 11}, "largest_force_ev_per_angstrom": 0.038, "relaxed_positions_of_atoms_that_moved_over_0.15_angstrom": {"O15": [4.23, 10.03, 9.28], "O16": [5.11, 1.97, 4.45], "O31": [6.5, 2.65, 6.64], "O38": [6.03, 7.79, 3.73], "O39": [5.66, 10.46, 2.54], "O48": [0.59, 8.39, 7.37], "O52": [4.4, 0.6, 0.82], "O57": [4.45, 3.26, 2.26], "Ti73": [6.97, 1.67, 5.09], "Ti75": [2.95, 1.49, 5.55], "Ti81": [5.52, 11.38, 10.03], "Ti84": [3.98, 7.13, 5.18], "Ti90": [4.44, 3.97, 3.99], "Ti101": [7.56, -0.03, 1.99], "Au109": [4.79, 1.28, 2.62]}}, {"charge": "+2", "unpaired_electrons": 1, "carriers": "on or beside the defect", "lowest_of_the_charges_tried_at_fermi_levels": "above 2.14 eV and below 2.19 eV", "formation_energy_in_r2scan_ev": -1.86, "correction_included_in_hse06_ev": 0.88, "bonds_of_the_added_Au": "O at 2.02, O at 2.06, O at 2.34, O at 2.35 Å", "atoms_with_most_spin": [{"atom": "Au109", "spin": 0.57}, {"atom": "O57", "spin": 0.12, "from_the_added_atom_angstrom": 2.3, "bonds": "Ti at 1.80, Ti at 1.92, Au at 2.34 Å"}], "unpaired_electrons_tried_in_either_method": [1], "starts": {"HSE06": 1, "r²SCAN": 13}, "largest_force_ev_per_angstrom": 0.019, "relaxed_positions_of_atoms_that_moved_over_0.15_angstrom": {"O15": [4.25, 9.97, 9.27], "O48": [0.59, 8.4, 7.35], "Ti75": [2.99, 1.51, 5.54], "Ti84": [4.0, 7.14, 5.19], "Ti90": [4.45, 3.97, 4.0], "Au109": [4.63, 1.27, 2.67]}}, {"charge": "+1", "unpaired_electrons": 0, "carriers": "on or beside the defect", "lowest_of_the_charges_tried_at_fermi_levels": "above 2.19 eV and below 3.55 eV", "formation_energy_in_r2scan_ev": -0.48, "correction_included_in_hse06_ev": 0.38, "bonds_of_the_added_Au": "O at 2.02, O at 2.02 Å", "unpaired_electrons_tried_in_either_method": [0, 2], "starts": {"HSE06": 1, "r²SCAN": 13}, "largest_force_ev_per_angstrom": 0.025, "relaxed_positions_of_atoms_that_moved_over_0.15_angstrom": {"O19": [2.78, 0.37, 4.39], "O63": [3.25, 9.17, 1.61], "Ti75": [3.0, 1.65, 5.68], "Au109": [3.58, 0.87, 2.61]}}, {"charge": "0", "unpaired_electrons": 1, "carriers": "some trapped elsewhere in the film", "lowest_of_the_charges_tried_at_fermi_levels": "above 3.55 eV and below 3.72 eV", "formation_energy_in_r2scan_ev": 2.38, "bonds_of_the_added_Au": "O at 2.02, O at 2.02 Å", "atoms_with_most_spin": [{"atom": "Ti89", "spin": 0.77, "from_the_added_atom_angstrom": 5.4, "bonds": "O at 2.03, O at 2.04, O at 2.05, O at 2.06, O at 2.09, O at 2.10, O at 2.17 Å"}], "unpaired_electrons_tried_in_either_method": [1], "starts": {"HSE06": 2, "r²SCAN": 13}, "largest_force_ev_per_angstrom": 0.031, "relaxed_positions_of_atoms_that_moved_over_0.15_angstrom": {"O19": [2.78, 0.37, 4.41], "O39": [5.85, 10.08, 2.35], "O63": [3.24, 9.17, 1.62], "Ti75": [2.97, 1.66, 5.7], "Ti105": [10.31, 1.94, 5.71], "Au109": [3.61, 0.86, 2.63]}}, {"charge": "−1", "unpaired_electrons": 2, "carriers": "some trapped elsewhere in the film", "lowest_of_the_charges_tried_at_fermi_levels": "above 3.72 eV", "formation_energy_in_r2scan_ev": 5.36, "correction_included_in_hse06_ev": -0.28, "bonds_of_the_added_Au": "O at 2.02, O at 2.02 Å", "atoms_with_most_spin": [{"atom": "Ti86", "spin": 0.81, "from_the_added_atom_angstrom": 6.1, "bonds": "O at 1.94, O at 2.03, O at 2.07, O at 2.08, O at 2.08, O at 2.09 Å"}, {"atom": "Ti89", "spin": 0.76, "from_the_added_atom_angstrom": 5.4, "bonds": "O at 2.02, O at 2.03, O at 2.03, O at 2.06, O at 2.08, O at 2.11, O at 2.20 Å"}], "other_minima": [{"uncorrected_energy_over_this_in_hse06_ev": 0.35, "unpaired_electrons": 0}], "unpaired_electrons_tried_in_either_method": [0, 2], "starts": {"HSE06": 4, "r²SCAN": 17}, "largest_force_ev_per_angstrom": 0.03, "relaxed_positions_of_atoms_that_moved_over_0.15_angstrom": {"O19": [2.78, 0.38, 4.4], "O38": [5.79, 7.56, 3.9], "O39": [5.87, 10.07, 2.42], "O63": [3.27, 9.17, 1.62], "Ti75": [2.97, 1.66, 5.7], "Ti105": [10.32, 1.95, 5.7], "Au109": [3.63, 0.86, 2.64]}}]}